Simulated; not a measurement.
{"formula": "La2IrPt3Ga4", "space_group": "P-4m2", "property": "Bader charges", "method": {"name": "r²SCAN, with Bader's analysis of the density", "program": "our DFT code", "known_error": "In our tests on over 100 crystals, our DFT code's and VASP's mean charges of an element differed by 0.01 e in the median, and by about 0.3 e at most, in perchlorates, where our DFT code's match a calculation with all the electrons."}, "notes": ["Sites are numbered by element in the order of the structure's list, and are given only where an element's atoms differ by 0.05 e or more.", "A Bader charge is not an oxidation state: in a salt it's usually smaller, and in an alloy it also counts how the atoms share the space.", "Our own script averages the atoms' charges, and gives any maximum of the density on a bond between two like atoms of a non-metal or metalloid to those atoms.", "Electrons between the atoms, as in an electride, count as an atom's unless the density has a maximum there.", "The values leave out spin–orbit coupling."], "structure": {"cell": {"a": 4.294, "c": 10.446}, "sites": [["La", "2g", 0, 0.5, 0.2491], ["Ir", "1a", 0, 0, 0], ["Pt", "1b", 0.5, 0.5, 0], ["Pt", "2g", 0, 0.5, 0.6327], ["Ga", "1c", 0.5, 0.5, 0.5], ["Ga", "1d", 0, 0, 0.5], ["Ga", "2g", 0, 0.5, 0.8734]], "relaxed_in": "r²SCAN", "starting_structure": "a calculated one from the Alexandria database"}, "values": {"mean_charges_e": {"La": 1.67, "Ir": -0.98, "Pt": -1.37, "Ga": 0.43}, "charges_of_unlike_sites_e": {"Pt1": -1.02, "Pt2": -1.54}, "mean_basin_volumes_Å3": {"La": 20.9, "Ir": 22.4, "Pt": 24.3, "Ga": 13.9}}, "ground_state": {"method": "r²SCAN", "program": "our DFT code", "energy_above_hull_meV_per_atom": 0, "magnetic_order": "none"}, "run_times": {"this_property": ["Our DFT code, r²SCAN single point with Bader charges (10 atoms, 432 k-points): 35 s on 4 vCPUs (AMD EPYC)."]}}